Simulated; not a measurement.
{"material": "amorphous Ge₂₁Te₄₆S₂₅Se₈", "family": "selector and phase-change alloys", "design": {"base": "Te", "second": "Se", "second_percent": 8, "third": "Ge", "third_percent": 21, "fourth": "S", "fourth_percent": 25}, "nominal_atomic_percent": {"Ge": 21.0, "S": 25.0, "Se": 8.0, "Te": 46.0}, "method": "One cell of this glass, which learned potentials quenched from the melt and DFT then relaxed. One cell's values scatter about the glass's. The melts were cooled under a load, which was chosen to bring six trial glasses near their measured densities. So fast a quench leaves more disorder than a real glass has, and the composition may really crystallise or unmix. VASP then calculated the cells in r²SCAN+rVV10 at one k-point, without spin. A cell counts as relaxed if no force is over 0.15 eV/Å. A learned potential proposes how the ions follow a strain or a field, and directions in which it slides are pinned. That can leave one cell's modulus a fifth too high. The moduli are Voigt's averages, an upper bound. Neighbours are counted within 0.4 Å of the sum of their covalent radii but not across four-membered rings, and their means are over the atoms. The mean bond length averages each kind of bond's median. The formation energy is from the elements' crystals and molecules, whose runs had their own cutoff and k-meshes, with no correction. The electrons' responses are plain r²SCAN's. The spectrum is of independent electrons on a finer mesh, with the empty bands raised by HSE06's shift. Tauc's line is fitted where α is 100,000 to 400,000 per cm. The index is at 1550 nm, from that spectrum alone. The index leaves out the defects' absorption, below the Tauc gap or under 0.25 eV in r²SCAN. A nearly gapless cell's index can be a fifth from the others'.", "check_against_measurements": {"summary": "Against measurements on chalcogenide films and glasses, this method's mean error, and its root-mean-square error in a change, were: density 3% low and 4% (32 cases, and 1 with no value); Young's modulus 14% low and 20% (32 cases); index 7% high and 11% (18 cases); dielectric constant κ 4% high and 24% (8 cases, and 2 with no value); Tauc gap 22% low and 29% (27 cases). Over amorphous materials of all sorts, they were 1% high and 2% for 50 bond lengths, and 1% high and 13% for 53 coordination numbers. Between like materials the Tauc gap did no better than predicting no change. There were too few cases to judge dielectric constant κ. No formation energy or thermal conductivity was compared.", "properties": {"density": {"bar": "met", "least_change_taken_as_resolved": "10%"}, "Young's modulus": {"bar": "missed, with an error in a change of 20%, against a bar of 13% and 44% for predicting no change", "least_change_taken_as_resolved": "22%"}, "refractive index": {"bar": "missed, with an error in a change of 11%, against a bar of 3.5% and 22% for predicting no change", "least_change_taken_as_resolved": "13%"}, "mean bond length": {"bar": "missed, with an error in a change of 2.7% among films, against a bar of 2% and 22% for predicting no change", "least_change_taken_as_resolved": "4%"}, "mean coordination number": {"bar": "missed, with an error in a change of 13% (15% among films), against a bar of 10% and 69% for predicting no change", "least_change_taken_as_resolved": "17%"}}, "failed": {"Tauc gap, between like materials": "an error in a change of 29%, against a bar of 9% and 24% for predicting no change"}}, "atoms_in_the_cell": {"Ge": 21, "S": 25, "Se": 8, "Te": 46}, "density_g_per_cm3": 4.575, "youngs_modulus_gpa": 18.599, "mean_coordination": 2.52, "mean_bond_length_angstrom": 2.51, "formation_energy_ev_per_atom": -0.078, "static_dielectric_constant": 17.957, "refractive_index": 3.404, "tauc_gap_ev": 0.823, "bulk_modulus_gpa": 15.201, "shear_modulus_gpa": 7.175, "electronic_dielectric_constant": 10.406, "hse06_gap_between_levels_at_gamma_ev": 1.17, "failures": [], "structure_from_the_learned_potential": {"cubic_cell_side_angstrom": 14.643, "positions_angstrom": {"Ge": [[5.674, 7.224, 1.119], [0.014, 0.667, 1.068], [3.473, 4.837, 5.755], [0.004, 3.721, 0.523], [13.053, 13.865, 3.869], [2.438, 8.018, 6.956], [8.861, 11.306, 8.222], [2.826, 8.048, 13.902], [1.321, 10.968, 8.453], [5.868, 1.237, 13.205], [6.082, 12.776, 9.765], [7.34, 8.86, 6.307], [4.573, 10.389, 12.004], [0.205, 9.878, 4.924], [6.681, 9.296, 3.517], [7.143, 12.547, 12.953], [2.14, 13.049, 3.523], [2.221, 8.374, 10.526], [2.656, 5.642, 2.016], [7.871, 3.502, 14.111], [14.592, 13.908, 9.67]], "S": [[3.022, 10.271, 13.636], [4.827, 5.645, 2.478], [6.631, 10.37, 12.85], [0.923, 7.789, 5.314], [5.123, 9.223, 1.95], [4.205, 12.318, 10.926], [3.102, 10.113, 7.382], [5.759, 10.167, 5.349], [5.647, 13.793, 14.093], [2.197, 4.27, 0.312], [9.21, 10.107, 6.366], [1.543, 7.162, 12.292], [4.239, 6.91, 6.168], [2.812, 4.227, 7.814], [1.079, 10.27, 10.568], [4.811, 7.024, 13.721], [6.725, 10.882, 8.824], [9.186, 13.452, 7.629], [1.785, 13.176, 8.598], [1.61, 7.078, 8.824], [8.968, 12.518, 14.223], [7.754, 13.521, 11.077], [7.533, 7.469, 4.517], [4.433, 8.66, 10.603], [8.032, 1.73, 12.746]], "Se": [[7.116, 7.765, 8.339], [14.407, 2.505, 2.551], [1.803, 4.675, 4.03], [9.444, 3.44, 1.322], [14.435, 1.872, 13.644], [1.81, 7.809, 1.414], [13.106, 13.557, 1.498], [2.069, 10.687, 3.62]], "Te": [[0.086, 1.888, 9.468], [8.893, 10.346, 2.702], [10.588, 10.598, 9.989], [4.671, 13.724, 3.963], [8.337, 5.426, 7.232], [12.15, 12.824, 12.716], [13.448, 6.48, 2.706], [3.668, 1.595, 3.264], [12.71, 9.696, 3.437], [0.167, 13.285, 12.2], [7.599, 12.477, 1.595], [12.635, 10.618, 14.442], [8.479, 5.852, 13.122], [9.022, 2.957, 5.856], [6.644, 3.527, 8.602], [12.911, 5.636, 0.127], [10.843, 7.009, 5.987], [8.202, 6.778, 1.118], [5.841, 4.937, 10.845], [2.309, 14.112, 1.07], [12.634, 5.802, 7.851], [11.767, 0.92, 10.707], [9.27, 2.04, 9.4], [5.527, 0.028, 8.102], [9.948, 7.884, 9.751], [5.459, 3.114, 0.301], [10.949, 8.652, 13.615], [12.808, 1.581, 7.03], [4.058, 1.176, 11.271], [3.37, 3.81, 11.322], [13.9, 4.069, 6.262], [11.11, 5.371, 3.864], [10.463, 1.1, 0.932], [7.221, 13.679, 6.16], [9.422, 14.5, 3.146], [13.778, 10.74, 7.131], [11.553, 11.917, 4.657], [7.45, 3.328, 3.582], [11.609, 1.346, 4.391], [11.614, 3.192, 12.603], [12.163, 7.432, 11.454], [12.253, 13.421, 8.646], [0.604, 14.374, 5.126], [10.023, 4.399, 10.664], [5.201, 2.829, 5.301], [2.403, 1.839, 7.753]]}}, "structure_relaxed_by_dft": {"cubic_cell_side_angstrom": 14.742, "positions_angstrom": {"Ge": [[5.707, 7.285, 1.14], [14.735, 0.593, 1.131], [3.426, 4.914, 5.693], [14.725, 3.687, 0.574], [13.108, 13.984, 3.95], [2.446, 8.044, 7.038], [8.802, 11.367, 8.337], [2.883, 8.098, 13.977], [1.348, 11.006, 8.509], [5.933, 1.249, 13.365], [6.022, 12.845, 9.851], [7.31, 8.911, 6.356], [4.595, 10.453, 12.088], [0.197, 9.961, 5.022], [6.663, 9.405, 3.56], [7.16, 12.635, 13.016], [2.105, 13.081, 3.678], [2.263, 8.421, 10.607], [2.629, 5.708, 2.014], [7.981, 3.519, 14.22], [0.063, 13.989, 9.703]], "S": [[3.076, 10.328, 13.743], [4.801, 5.726, 2.509], [6.667, 10.457, 12.903], [0.819, 7.853, 5.498], [5.155, 9.312, 1.932], [4.16, 12.377, 11.032], [3.158, 10.117, 7.49], [5.715, 10.224, 5.41], [5.615, 13.853, 14.129], [2.172, 4.286, 0.341], [9.188, 10.161, 6.489], [1.556, 7.239, 12.387], [4.23, 6.97, 6.148], [2.802, 4.264, 7.747], [1.102, 10.306, 10.641], [4.861, 7.053, 13.828], [6.638, 10.957, 8.876], [9.167, 13.521, 7.766], [1.884, 13.223, 8.632], [1.724, 7.05, 8.936], [8.957, 12.611, 14.322], [7.71, 13.641, 11.134], [7.559, 7.578, 4.521], [4.48, 8.702, 10.712], [8.099, 1.689, 12.897]], "Se": [[7.092, 7.794, 8.38], [14.585, 2.438, 2.615], [1.673, 4.867, 4.034], [9.571, 3.445, 1.327], [14.559, 1.797, 13.806], [1.826, 7.882, 1.365], [13.226, 13.54, 1.59], [2.12, 10.715, 3.761]], "Te": [[0.076, 1.879, 9.44], [8.826, 10.644, 2.89], [10.442, 10.638, 10.192], [4.643, 13.832, 4.051], [8.411, 5.53, 7.199], [12.412, 12.818, 12.849], [13.593, 6.77, 2.523], [3.624, 1.506, 3.149], [12.821, 9.843, 3.457], [0.277, 13.389, 12.271], [7.524, 12.639, 1.563], [12.947, 10.503, 14.348], [8.563, 5.876, 13.21], [9.104, 3.039, 5.856], [6.845, 3.501, 8.531], [13.003, 5.594, 0.049], [11.004, 7.135, 5.954], [8.237, 6.795, 1.126], [6.075, 4.823, 10.867], [2.3, 14.116, 1.19], [12.703, 5.794, 7.836], [11.977, 0.984, 10.801], [9.467, 2.092, 9.474], [5.5, 0.053, 8.239], [9.954, 7.929, 9.746], [5.571, 3.134, 0.359], [11.204, 8.54, 13.606], [12.887, 1.547, 7.001], [4.07, 1.205, 11.513], [3.548, 3.879, 11.304], [13.928, 4.051, 6.214], [11.308, 5.603, 3.77], [10.496, 1.087, 0.958], [7.217, 13.79, 6.319], [9.44, 14.574, 3.143], [13.87, 11.06, 7.142], [11.712, 11.997, 4.885], [7.46, 3.376, 3.636], [11.598, 1.364, 4.394], [11.715, 3.234, 12.715], [12.263, 7.44, 11.293], [12.438, 13.488, 8.785], [0.58, 14.58, 5.197], [10.201, 4.48, 10.732], [5.174, 2.887, 5.252], [2.454, 1.87, 7.679]]}}, "run_times": ["melt and quench on a learned NEP in LAMMPS, and an anneal on PET-MAD-S 1.6, 6 runs (100 atoms): 964 to 1,118 s each on 4 vCPUs (AMD EPYC).", "r²SCAN+rVV10 relaxation in VASP, 6 runs (100 atoms): 718 to 2,105 s each on 16 vCPUs (AMD EPYC, Intel Xeon).", "r²SCAN response to a field in VASP, with no result, 2 runs: 8,545 to 8,739 s each on 16 vCPUs (AMD EPYC).", "r²SCAN+rVV10 elastic constants in VASP, 6 runs (100 atoms): 1,000 to 1,912 s each on 16 vCPUs (AMD EPYC, Intel Xeon).", "HSE06 levels in VASP, 4 runs (100 atoms): 241 to 284 s each on 16 vCPUs (AMD EPYC).", "r²SCAN optical spectrum in VASP, 4 runs (100 atoms): 415 to 858 s each on 16 vCPUs (AMD EPYC, Intel Xeon).", "r²SCAN response to a field in VASP, 2 runs (100 atoms): 1,462 to 1,803 s each on 16 vCPUs (Intel Xeon).", "r²SCAN+rVV10 force constants in VASP, 2 runs (100 atoms): 677 to 791 s each on 16 vCPUs (AMD EPYC)."]}